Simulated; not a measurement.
{"material": "amorphous Si₇₁Al₂₉ oxynitride with 33% N", "family": "silicate glasses and oxynitrides", "design": {"base": "Si", "second": "Al", "second_percent": 29, "third": null, "third_percent": 0, "fourth": null, "fourth_percent": 0, "nitrogen": 33}, "nominal_atomic_percent": {"Al": 11.19, "N": 20.27, "O": 41.15, "Si": 27.39}, "method": "One cell of this glass, which learned potentials quenched from the melt and DFT then relaxed. One cell's values scatter about the glass's. Springs kept the hot anions from pairing. So fast a quench leaves more disorder than a real glass has, and the composition may really crystallise or unmix. VASP then calculated the cells in r²SCAN+rVV10 at one k-point, without spin. A cell counts as relaxed if no force is over 0.15 eV/Å. A learned potential proposes how the ions follow a strain or a field, and directions in which it slides are pinned. That can leave one cell's modulus a fifth too high. The moduli are Voigt's averages, an upper bound. Neighbours are counted within 1.32 times the cation's usual distance to its three nearest anions, and their means are over the cations. The mean bond length averages each kind of bond's median. The formation energy is from the elements' crystals and molecules, whose runs had their own cutoff and k-meshes, with no correction. The electrons' responses are plain r²SCAN's. The spectrum is of independent electrons on a finer mesh, with the empty bands raised by HSE06's shift. Tauc's line is fitted where α is 30,000 to 200,000 per cm, and no gap is given where it ends well below the cells' lowest transitions. The index is at 633 nm, from ε∞ in a finite field, with that spectrum's dispersion.", "check_against_measurements": {"summary": "Against measurements on dense films and bulk glasses of oxides and oxynitrides, this method's mean error, and its root-mean-square error in a change, were: density 1% low and 5% (45 cases); Young's modulus 18% low and 21% (29 cases); index 1% high and 3% (34 cases); dielectric constant κ 3% low and 37% (76 cases); Tauc gap 13% low and 23% (31 cases, and 1 with no value). Over amorphous materials of all sorts, they were 1% high and 2% for 50 bond lengths, and 1% high and 13% for 53 coordination numbers. No formation energy or thermal conductivity was compared.", "properties": {"density": {"bar": "met", "least_change_taken_as_resolved": "12%"}, "Young's modulus": {"bar": "missed, with an error in a change of 21% (23% among films), against a bar of 11% and 64% for predicting no change", "least_change_taken_as_resolved": "26%"}, "refractive index": {"bar": "missed, with an error in a change of 4.1% among films, against a bar of 3.5% and 19% for predicting no change", "least_change_taken_as_resolved": "7%"}, "dielectric constant κ": {"bar": "missed, with an error in a change of 37% (45% among films), against a bar of 15% and 90% for predicting no change", "least_change_taken_as_resolved": "57%"}, "Tauc gap": {"bar": "missed, with an error in a change of 23%, against a bar of 9% and 39% for predicting no change", "least_change_taken_as_resolved": "26%"}, "mean bond length": {"bar": "missed, with an error in a change of 2.7% among films, against a bar of 2% and 22% for predicting no change", "least_change_taken_as_resolved": "4%"}, "mean coordination number": {"bar": "missed, with an error in a change of 13% (15% among films), against a bar of 10% and 69% for predicting no change", "least_change_taken_as_resolved": "17%"}}}, "atoms_in_the_cell": {"Al": 12, "N": 20, "O": 42, "Si": 27}, "density_g_per_cm3": 2.622, "youngs_modulus_gpa": 103.677, "mean_coordination": 4.026, "mean_bond_length_angstrom": 1.715, "formation_energy_ev_per_atom": -2.323, "static_dielectric_constant": 6.698, "refractive_index": 1.677, "tauc_gap_ev": 5.208, "bulk_modulus_gpa": 71.404, "shear_modulus_gpa": 41.207, "electronic_dielectric_constant": 2.762, "hse06_gap_between_levels_at_gamma_ev": 5.076, "failures": [], "structure_from_the_learned_potential": {"cubic_cell_side_angstrom": 10.896, "positions_angstrom": {"Al": [[10.54, 10.032, 1.603], [10.006, 6.63, 4.808], [7.596, 5.45, 10.213], [8.2, 6.312, 2.559], [9.634, 9.025, 8.927], [5.779, 1.215, 9.981], [10.532, 3.391, 5.94], [3.886, 9.518, 5.273], [7.901, 0.868, 2.651], [5.493, 0.873, 7.151], [9.368, 3.87, 8.795], [6.736, 7.772, 0.376]], "N": [[3.036, 2.857, 1.2], [8.99, 10.338, 2.498], [8.283, 6.627, 0.614], [1.29, 1.049, 8.69], [1.171, 2.419, 6.033], [8.353, 2.522, 8.039], [7.095, 8.176, 2.288], [6.655, 6.563, 6.859], [4.986, 9.108, 3.843], [1.857, 4.108, 3.666], [4.276, 4.425, 9.905], [9.46, 0.012, 9.1], [6.67, 0.153, 8.537], [4.895, 7.647, 1.098], [10.731, 8.197, 1.424], [9.267, 3.762, 10.653], [2.605, 5.541, 5.859], [1.688, 1.682, 3.344], [0.794, 6.97, 4.004], [8.153, 8.484, 8.08]], "O": [[10.804, 4.999, 5.225], [6.584, 1.742, 6.116], [5.276, 2.263, 8.64], [10.866, 3.539, 7.866], [4.737, 4.218, 7.166], [10.053, 7.581, 9.756], [1.642, 7.359, 7.945], [3.743, 0.661, 7.434], [2.428, 7.662, 10.471], [9.2, 7.626, 3.556], [1.0, 9.823, 2.876], [9.398, 6.849, 6.395], [0.281, 0.171, 0.332], [6.777, 4.111, 0.171], [9.142, 2.51, 5.47], [7.625, 9.402, 4.683], [3.148, 0.137, 1.827], [5.354, 1.358, 0.785], [0.385, 3.309, 1.439], [6.982, 9.257, 10.415], [0.537, 9.433, 9.153], [2.78, 10.627, 4.598], [5.16, 5.237, 4.908], [2.926, 9.606, 8.856], [7.544, 1.622, 10.365], [7.502, 5.905, 4.146], [9.363, 4.95, 2.387], [2.527, 7.848, 2.193], [6.487, 0.546, 3.552], [2.668, 3.183, 8.237], [3.612, 0.818, 10.137], [7.414, 4.231, 6.116], [3.076, 5.579, 1.154], [3.672, 2.98, 5.169], [3.186, 8.212, 6.053], [5.492, 8.624, 8.27], [8.545, 5.52, 8.595], [4.06, 6.555, 7.92], [0.036, 5.73, 0.445], [5.367, 10.404, 5.892], [6.296, 6.595, 9.62], [8.101, 2.356, 1.871]], "Si": [[2.198, 0.08, 3.176], [4.01, 4.475, 5.752], [8.235, 6.883, 7.481], [3.75, 1.286, 0.85], [4.237, 3.536, 8.539], [8.294, 8.969, 3.249], [5.454, 8.267, 2.543], [1.884, 8.417, 9.149], [3.546, 4.26, 0.388], [10.18, 4.438, 1.08], [7.818, 2.698, 6.402], [2.848, 6.924, 6.901], [6.847, 9.341, 8.797], [2.892, 0.318, 8.723], [1.316, 2.508, 7.723], [1.428, 5.481, 4.572], [2.14, 2.658, 4.702], [0.166, 0.158, 9.618], [1.693, 3.056, 2.32], [0.992, 8.027, 2.676], [9.997, 7.08, 0.361], [5.586, 6.998, 8.143], [7.886, 2.97, 0.413], [6.206, 10.18, 4.5], [6.674, 5.502, 5.466], [8.159, 1.065, 8.865], [3.259, 7.203, 0.903]]}}, "structure_relaxed_by_dft": {"cubic_cell_side_angstrom": 10.882, "positions_angstrom": {"Al": [[10.519, 10.031, 1.603], [9.986, 6.61, 4.796], [7.583, 5.443, 10.198], [8.196, 6.32, 2.553], [9.631, 9.021, 8.909], [5.762, 1.184, 9.976], [10.518, 3.366, 5.921], [3.877, 9.508, 5.287], [7.88, 0.887, 2.661], [5.482, 0.882, 7.145], [9.356, 3.873, 8.774], [6.72, 7.76, 0.373]], "N": [[3.031, 2.838, 1.185], [8.974, 10.346, 2.502], [8.27, 6.625, 0.607], [1.303, 1.05, 8.689], [1.178, 2.401, 6.025], [8.33, 2.527, 8.026], [7.085, 8.181, 2.291], [6.646, 6.562, 6.848], [4.975, 9.09, 3.852], [1.855, 4.091, 3.656], [4.281, 4.444, 9.891], [9.452, 0.02, 9.086], [6.662, 0.156, 8.517], [4.888, 7.626, 1.099], [10.714, 8.195, 1.413], [9.245, 3.762, 10.629], [2.603, 5.517, 5.853], [1.677, 1.67, 3.328], [0.791, 6.955, 3.996], [8.142, 8.48, 8.083]], "O": [[10.782, 4.977, 5.21], [6.557, 1.758, 6.103], [5.268, 2.256, 8.644], [10.852, 3.53, 7.851], [4.743, 4.204, 7.154], [10.046, 7.566, 9.727], [1.625, 7.34, 7.933], [3.735, 0.664, 7.422], [2.422, 7.631, 10.457], [9.193, 7.631, 3.553], [0.994, 9.801, 2.884], [9.396, 6.855, 6.386], [0.292, 0.187, 0.344], [6.759, 4.112, 0.169], [9.126, 2.478, 5.45], [7.615, 9.403, 4.691], [3.145, 0.116, 1.826], [5.362, 1.347, 0.804], [0.383, 3.298, 1.421], [6.937, 9.258, 10.409], [0.538, 9.424, 9.156], [2.782, 10.622, 4.604], [5.165, 5.222, 4.891], [2.924, 9.581, 8.853], [7.532, 1.617, 10.353], [7.516, 5.912, 4.145], [9.354, 4.953, 2.378], [2.522, 7.845, 2.186], [6.459, 0.549, 3.543], [2.665, 3.198, 8.231], [3.648, 0.792, 10.126], [7.435, 4.24, 6.107], [3.07, 5.559, 1.169], [3.68, 2.963, 5.151], [3.17, 8.19, 6.041], [5.477, 8.617, 8.25], [8.533, 5.515, 8.58], [4.05, 6.54, 7.912], [0.04, 5.725, 0.441], [5.36, 10.392, 5.897], [6.289, 6.593, 9.609], [8.096, 2.369, 1.875]], "Si": [[2.193, 0.071, 3.177], [4.012, 4.46, 5.739], [8.231, 6.882, 7.472], [3.755, 1.27, 0.861], [4.239, 3.536, 8.534], [8.287, 8.975, 3.251], [5.443, 8.277, 2.533], [1.875, 8.395, 9.142], [3.534, 4.249, 0.376], [10.164, 4.431, 1.069], [7.806, 2.696, 6.385], [2.834, 6.9, 6.893], [6.831, 9.333, 8.784], [2.894, 0.309, 8.716], [1.326, 2.503, 7.711], [1.424, 5.465, 4.558], [2.144, 2.637, 4.689], [0.169, 0.169, 9.614], [1.687, 3.046, 2.309], [0.985, 8.016, 2.67], [9.981, 7.075, 0.352], [5.575, 6.99, 8.133], [7.866, 2.967, 0.411], [6.189, 10.168, 4.499], [6.675, 5.503, 5.458], [8.146, 1.069, 8.85], [3.253, 7.183, 0.905]]}}, "run_times": ["melt and quench on the learned potential PET-MAD-S 1.6 (with VASP's single points, to correct its pressure), 6 runs (101 to 104 atoms): 3,322 to 8,966 s each on 4 vCPUs (AMD EPYC, Intel Xeon).", "r²SCAN+rVV10 relaxation in VASP, 6 runs (101 to 104 atoms): 196 to 441 s each on 16 vCPUs (AMD EPYC, Intel Xeon).", "r²SCAN response to a field in VASP, 4 runs (101 to 104 atoms): 589 to 902 s each on 16 vCPUs (AMD EPYC, Intel Xeon).", "r²SCAN+rVV10 force constants in VASP, 4 runs (101 to 104 atoms): 328 to 601 s each on 16 vCPUs (AMD EPYC, Intel Xeon).", "r²SCAN+rVV10 elastic constants in VASP, 6 runs (101 to 104 atoms): 747 to 1,146 s each on 16 vCPUs (AMD EPYC, Intel Xeon).", "HSE06 levels in VASP, 4 runs (101 to 104 atoms): 126 to 153 s each on 16 vCPUs (AMD EPYC, Intel Xeon).", "r²SCAN optical spectrum in VASP, 4 runs (101 to 104 atoms): 274 to 703 s each on 16 vCPUs (AMD EPYC, Intel Xeon)."]}